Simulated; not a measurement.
{"material": "amorphous SiO₂/largely crystalline HfO₂ with an oxide layer of 50% Ag and 50% Y, at 10.9×10¹⁴ cations/cm²", "family": "thinner and thicker dipole layers between amorphous silica and largely crystalline hafnia", "design": {"dopant": "Ag", "codopant": "Y", "share": 50, "cations": 12}, "added_cations_1e14_per_cm2": {"Ag": 5.44, "Y": 5.44}, "method": "Learned potentials made this structure. NEP89 quenched the two films, and PET-MAD relaxed them, and then, with every mass set to 25 u, melted the middle of the stack at 5000 K, held it at 3200 K for 4.5 ps, cooled it to 1400 K in 9 ps and then to 100 K, and relaxed it. r²SCAN at 500 eV (PAW, Γ point, dipole correction) then relaxed it for up to 12 steps, towards 0.12 eV/Å. Atoms tagged 0 stayed where the potentials put them, and those tagged 2 moved as one body. The undoped stacks' and crystalline oxides' values were calculated beforehand in the DFT code, with the same PAW files. A threshold shift is the vacuum step of a blank, which is the same stack with a layer of HfO₂, less this stack's. The blank's layer has as many cations as this one. What HSE06 adds to the blank is taken from a blank with eight. No cell was tested for whether bonds still join the silica to the hafnia.", "check_against_measurements": "At this dose the method failed its check. With La, Al and Y, mean shifts from the blank were 0.37 V off, where predicting no shift gives 0.29, though the three came out in the measured order. From the stack with no layer, which wasn't the check's zero, they were 0.20 V off. The measured values were interpolated or scaled from other doses, and the other elements and quantities are unchecked at this one. No measured shift was compared for Ag. Measured with Y alone, in other stacks: −0.14 V for 0.1 nm of its oxide, and −0.22 V for 0.7 nm (Zheng et al., IEEE Transactions on Electron Devices, 2022).", "limits": "There is no silicon channel, gate metal or fixed charge, and the layer was put at the interface by hand. The potentials have no explicit long-range electrostatics. PET-MAD's energies favour large dipoles more than r²SCAN's do, so it probably exaggerates differences between layers. The slab's free faces can set its gap. The melt's height is fixed by an assumed volume for each oxide, which the added thickness mostly repeats.", "note": "This is one small glass. Its step scatters from glass to glass by 0.6 to 1.2 V, depending on the layer, so only the mean of many is a prediction. A state's shares are as the DFT code divides it among the atoms, and another division would give other shares.", "zero_of_the_shifts": "The blank only adds HfO₂ to HfO₂, which should shift nothing, yet its vacuum step lies 0.41 ± 0.05 V from that of the stack with no layer, for an unknown cause. So the zero of these shifts is unsure by about that much, and those from the blank were mostly more negative than the measured ones.", "threshold_shift_of_all_cells_V": {"mean": -1.019, "standard_error": 0.088, "cells": 117, "mean_from_the_stack_with_no_layer": -0.579}, "r2SCAN": {"vacuum_step_hafnia_less_silica_eV": 0.73, "slab_gap_eV": 1.669, "highest_filled_state_shares": {"Si": 0.0, "O": 0.54, "Hf": 0.02, "Ag": 0.43, "Y": 0.01}, "lowest_empty_state_shares": {"Si": 0.07, "O": 0.45, "Hf": 0.0, "Ag": 0.48, "Y": 0.0}, "threshold_shift_V": -2.484, "largest_force_left_eV_per_angstrom": 0.863, "dopants": {"Ag": {"effective_coordination_number": 3.5, "oxygen_bond_angstrom": 2.304, "share_of_its_oxygens_on_Si": 0.45, "share_of_its_oxygens_on_Hf": 0.59}, "Y": {"effective_coordination_number": 5.52, "oxygen_bond_angstrom": 2.276, "share_of_its_oxygens_on_Si": 0.3, "share_of_its_oxygens_on_Hf": 0.78}}, "Si_O_Si_bridges": 43, "oxygens_on_one_Si": 10, "O_O_bonds": 0}, "structure_from_the_learned_potentials": {"cell_angstrom": [10.5, 10.5, 30.0], "elements": "Si O O O O O O O O O Si O Si O O Si Si Si O O O O Si O O O O O Si O O Si O O O Si Si O O O O O O O O Si O Si O O Si Si Si O Si Si Si Si O O Si O O Si O O O Si O O Si O O O Hf Hf Hf O O Hf Hf O O O O Hf O O O Hf O O Hf O O O Hf O O Hf Hf Hf O Hf O O O O Hf O Hf O O O Hf Hf O O O O Hf O Hf O Hf O O O O Hf O O O O O O O Hf O O O O Hf Hf O O Ag O O Y Y O Y O Y O O O Ag O Y Y Ag Ag Ag Ag O O", "tags": "101111111000101100001001001001001111110001001000101111111000110011000111211211111111222211121212121221211221222221112122212122121222112111211222111111111111111111111111", "positions_angstrom": [[6.721, 4.363, 11.664], [1.604, 3.578, 8.603], [8.958, 1.736, 9.49], [1.269, 5.467, 10.45], [7.51, 8.227, 11.81], [8.058, 9.843, 9.963], [7.816, 3.143, 11.487], [6.111, 4.63, 10.138], [5.462, 9.44, 10.527], [5.848, 6.997, 8.966], [1.526, 3.075, 7.07], [8.261, 9.441, 5.339], [9.156, 2.429, 10.927], [1.726, 1.472, 7.004], [9.885, 6.91, 11.849], [0.89, 6.862, 11.223], [8.939, 3.014, 5.985], [4.393, 4.19, 7.012], [9.164, 0.213, 7.462], [5.529, 4.785, 5.953], [3.839, 1.127, 10.152], [5.599, 0.946, 6.167], [9.341, 0.075, 5.844], [6.366, 2.933, 16.717], [7.541, 5.536, 7.523], [2.897, 3.779, 6.406], [5.526, 4.249, 12.709], [0.413, 10.182, 5.582], [8.28, 0.438, 8.782], [1.962, 7.113, 12.356], [4.138, 5.215, 8.245], [7.196, 8.347, 5.971], [3.996, 6.184, 10.654], [6.738, 0.247, 12.269], [0.554, 10.354, 10.31], [0.504, 0.375, 11.893], [1.408, 9.283, 9.47], [4.158, 8.012, 16.081], [1.435, 9.415, 7.822], [3.192, 10.084, 5.934], [8.231, 4.339, 5.281], [10.449, 3.388, 10.729], [5.116, 2.912, 7.708], [6.744, 0.899, 8.497], [8.384, 6.788, 9.721], [7.1, 5.345, 5.963], [7.702, 2.66, 7.008], [7.386, 6.855, 8.467], [2.934, 9.212, 10.016], [7.171, 6.848, 5.283], [1.372, 3.887, 10.186], [5.038, 5.72, 9.585], [3.242, 1.862, 11.476], [7.664, 5.651, 12.048], [4.25, 10.121, 9.732], [8.341, 6.921, 11.342], [6.954, 9.594, 11.153], [1.708, 10.411, 6.566], [7.702, 8.119, 7.5], [9.097, 1.572, 5.193], [5.586, 0.821, 13.3], [6.793, 7.555, 15.851], [4.488, 10.1, 8.163], [6.295, 1.896, 7.305], [0.83, 7.814, 9.848], [1.92, 1.165, 12.06], [5.653, 8.899, 5.989], [4.717, 10.113, 6.554], [10.487, 3.394, 6.496], [2.709, 3.356, 11.006], [5.255, 7.054, 15.391], [8.323, 4.203, 15.344], [4.728, 5.993, 24.807], [1.031, 7.789, 18.989], [8.138, 8.881, 16.744], [6.167, 9.496, 23.28], [10.335, 6.139, 19.343], [9.49, 8.408, 15.395], [1.283, 6.159, 21.058], [1.379, 3.913, 15.549], [2.351, 7.94, 20.586], [1.527, 0.596, 19.02], [6.695, 2.525, 21.106], [6.296, 9.334, 21.151], [2.286, 5.995, 24.756], [0.916, 2.495, 23.275], [9.979, 9.495, 24.807], [5.052, 0.746, 22.989], [4.892, 6.951, 13.821], [5.092, 9.227, 19.204], [9.242, 6.731, 17.69], [10.301, 7.745, 22.992], [7.792, 2.313, 15.599], [5.053, 7.744, 22.993], [4.15, 10.13, 17.754], [10.302, 4.246, 22.991], [10.327, 10.149, 19.493], [2.286, 2.495, 24.748], [2.915, 4.003, 16.823], [8.832, 4.243, 24.384], [6.17, 2.495, 23.285], [7.365, 4.434, 20.662], [9.979, 5.994, 24.806], [7.532, 7.724, 20.626], [2.724, 4.099, 14.099], [5.052, 4.244, 22.992], [2.328, 0.742, 22.793], [7.445, 4.407, 18.767], [0.918, 5.996, 23.28], [2.286, 9.498, 24.753], [3.58, 4.242, 24.381], [7.537, 2.497, 24.763], [7.58, 4.24, 22.8], [8.188, 0.277, 15.938], [7.481, 0.648, 20.612], [2.558, 0.906, 20.684], [7.58, 0.75, 22.8], [3.646, 9.654, 20.604], [7.579, 7.744, 22.799], [4.727, 9.494, 24.804], [3.58, 0.743, 24.378], [1.186, 2.39, 21.214], [6.166, 5.993, 23.282], [9.143, 1.19, 19.757], [3.581, 7.743, 24.382], [7.537, 9.498, 24.753], [1.092, 9.557, 21.125], [2.33, 4.246, 22.794], [9.816, 9.486, 17.706], [8.832, 7.744, 24.383], [9.98, 2.493, 24.804], [10.301, 0.744, 22.989], [6.84, 8.117, 18.728], [3.529, 1.524, 15.624], [4.728, 2.492, 24.807], [3.667, 2.454, 20.127], [3.887, 7.384, 19.426], [3.631, 10.037, 15.883], [7.537, 5.996, 24.755], [0.395, 9.877, 13.106], [6.248, 5.997, 21.125], [2.33, 7.744, 22.798], [0.917, 9.495, 23.279], [8.833, 0.744, 24.383], [8.84, 9.201, 20.558], [6.352, 1.905, 14.251], [2.474, 6.705, 8.57], [0.768, 4.549, 18.898], [5.288, 5.517, 16.024], [2.213, 4.092, 20.478], [0.665, 7.7, 16.647], [8.808, 6.01, 20.642], [10.44, 0.088, 15.119], [1.7, 9.542, 15.859], [7.404, 5.396, 16.89], [4.435, 1.748, 12.553], [9.68, 1.333, 12.002], [4.835, 10.124, 14.091], [5.289, 2.514, 18.622], [0.745, 5.749, 15.638], [4.598, 3.363, 15.26], [3.676, 5.59, 12.713], [2.506, 1.978, 17.682], [3.297, 8.804, 13.012], [9.335, 6.108, 14.349], [3.616, 5.759, 17.993], [0.048, 2.298, 15.435], [6.313, 0.387, 19.081]]}, "structure_after_r2SCAN": {"cell_angstrom": [10.5, 10.5, 30.0], "elements": "Si O O O O O O O O O Si O Si O O Si Si Si O O O O Si O O O O O Si O O Si O O O Si Si O O O O O O O O Si O Si O O Si Si Si O Si Si Si Si O O Si O O Si O O O Si O O Si O O O Hf Hf Hf O O Hf Hf O O O O Hf O O O Hf O O Hf O O O Hf O O Hf Hf Hf O Hf O O O O Hf O Hf O O O Hf Hf O O O O Hf O Hf O Hf O O O O Hf O O O O O O O Hf O O O O Hf Hf O O Ag O O Y Y O Y O Y O O O Ag O Y Y Ag Ag Ag Ag O O", "tags": "101111111000101100001001001001001111110001001000101111111000110011000111211211111111222211121212121221211221222221112122212122121222112111211222111111111111111111111111", "positions_angstrom": [[6.69, 4.333, 11.646], [1.604, 3.578, 8.603], [8.943, 1.719, 9.514], [1.272, 5.479, 10.402], [7.512, 8.231, 11.782], [8.093, 9.752, 9.854], [7.833, 3.16, 11.467], [6.063, 4.594, 10.12], [5.476, 9.405, 10.487], [5.848, 6.997, 8.966], [1.526, 3.075, 7.07], [8.261, 9.441, 5.339], [9.17, 2.428, 10.945], [1.726, 1.472, 7.004], [9.85, 6.837, 11.812], [0.859, 6.856, 11.225], [8.939, 3.014, 5.985], [4.393, 4.19, 7.012], [9.164, 0.213, 7.462], [5.529, 4.785, 5.953], [3.811, 1.096, 10.145], [5.599, 0.946, 6.167], [9.341, 0.075, 5.844], [6.787, 2.921, 16.554], [7.541, 5.536, 7.523], [2.897, 3.779, 6.406], [5.493, 4.168, 12.685], [0.413, 10.182, 5.582], [8.28, 0.438, 8.782], [1.913, 7.04, 12.383], [4.138, 5.215, 8.245], [7.196, 8.347, 5.971], [3.961, 6.18, 10.643], [6.871, 0.351, 12.013], [0.633, 10.486, 10.203], [0.558, 0.39, 11.824], [1.415, 9.297, 9.47], [4.668, 7.956, 16.017], [1.435, 9.415, 7.822], [3.192, 10.084, 5.934], [8.231, 4.339, 5.281], [10.464, 3.385, 10.712], [5.116, 2.912, 7.708], [6.744, 0.899, 8.497], [8.379, 6.761, 9.714], [7.1, 5.345, 5.963], [7.702, 2.66, 7.008], [7.386, 6.855, 8.467], [2.946, 9.159, 9.999], [7.171, 6.848, 5.283], [1.387, 3.889, 10.187], [5.022, 5.725, 9.592], [3.281, 1.856, 11.493], [7.562, 5.658, 12.01], [4.247, 10.098, 9.733], [8.304, 6.899, 11.338], [6.991, 9.568, 11.056], [1.708, 10.411, 6.566], [7.702, 8.119, 7.5], [9.097, 1.572, 5.193], [5.751, 0.777, 13.151], [7.106, 7.305, 15.313], [4.488, 10.1, 8.163], [6.295, 1.896, 7.305], [0.787, 7.866, 9.893], [1.957, 1.187, 12.091], [5.653, 8.899, 5.989], [4.717, 10.113, 6.554], [10.487, 3.394, 6.496], [2.736, 3.359, 10.996], [5.512, 6.908, 15.116], [8.459, 4.058, 14.868], [4.962, 5.649, 24.186], [1.229, 7.432, 18.433], [8.378, 8.568, 16.336], [6.401, 9.152, 22.66], [10.444, 5.7, 18.69], [9.734, 8.191, 14.95], [1.516, 5.741, 20.415], [1.529, 3.718, 15.668], [2.545, 7.568, 20.003], [1.783, 0.295, 18.467], [6.993, 2.246, 20.436], [6.524, 8.989, 20.526], [2.52, 5.651, 24.135], [1.15, 2.151, 22.654], [10.213, 9.151, 24.186], [5.286, 0.402, 22.368], [4.835, 6.842, 13.648], [5.311, 8.894, 18.64], [9.387, 6.699, 17.204], [10.535, 7.401, 22.372], [8.145, 2.144, 15.375], [5.287, 7.4, 22.373], [4.264, 10.095, 17.474], [10.536, 3.902, 22.37], [10.591, 9.913, 18.971], [2.52, 2.151, 24.128], [3.321, 3.732, 16.639], [9.066, 3.899, 23.763], [6.404, 2.151, 22.665], [7.822, 4.111, 20.097], [10.213, 5.65, 24.186], [7.814, 7.398, 20.04], [2.746, 3.882, 14.053], [5.286, 3.9, 22.372], [2.562, 0.398, 22.173], [8.566, 4.244, 18.317], [1.152, 5.652, 22.66], [2.52, 9.154, 24.133], [3.814, 3.898, 23.76], [7.771, 2.153, 24.142], [7.814, 3.896, 22.179], [8.378, 0.037, 15.569], [7.739, 0.335, 19.979], [2.866, 0.552, 20.12], [7.814, 0.406, 22.179], [3.888, 9.289, 20.08], [7.813, 7.4, 22.178], [4.961, 9.15, 24.184], [3.814, 0.399, 23.758], [1.414, 2.034, 20.592], [6.4, 5.649, 22.662], [9.407, 0.952, 19.186], [3.815, 7.399, 23.762], [7.771, 9.154, 24.133], [1.338, 9.213, 20.536], [2.564, 3.902, 22.174], [10.168, 9.356, 17.123], [9.066, 7.4, 23.762], [10.214, 2.149, 24.183], [10.535, 0.4, 22.368], [7.043, 7.714, 18.166], [3.914, 1.32, 15.284], [4.962, 2.148, 24.187], [3.973, 2.126, 19.682], [4.161, 7.089, 18.924], [3.909, 9.868, 15.578], [7.771, 5.652, 24.135], [0.451, 9.735, 12.87], [6.585, 5.587, 20.437], [2.564, 7.4, 22.178], [1.151, 9.151, 22.658], [9.067, 0.4, 23.763], [9.061, 8.929, 19.931], [6.558, 1.794, 14.116], [2.476, 6.721, 8.616], [1.028, 4.214, 18.082], [5.528, 5.368, 15.718], [2.408, 3.724, 19.811], [0.947, 7.557, 16.218], [9.17, 5.807, 20.269], [10.597, -0.101, 14.956], [2.013, 9.345, 15.406], [7.652, 5.181, 16.52], [4.531, 1.716, 12.498], [9.736, 1.347, 12.01], [5.099, 9.938, 13.78], [5.603, 2.277, 18.226], [0.973, 5.539, 15.467], [4.826, 3.249, 14.949], [3.548, 5.45, 12.685], [2.843, 1.684, 17.286], [3.429, 8.712, 12.781], [9.512, 5.948, 14.138], [3.976, 5.418, 17.712], [-0.006, 2.156, 15.378], [6.704, -0.047, 18.388]]}, "run_times": ["melt and quench of 2 cells with the learned potential PET-MAD, 64 runs (168 atoms): 2,908 to 5,626 s each on 4 vCPUs (AMD EPYC, Intel Xeon).", "r²SCAN relaxation, 120 runs (168 atoms): 112 to 866 s each on 16 vCPUs (AMD EPYC, Intel Xeon).", "HSE06 single point, 4 runs (168 atoms): 666 to 1,757 s each on 16 vCPUs (AMD EPYC, Intel Xeon)."]}